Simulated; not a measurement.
{"series": "β-Hydride elimination from X in GaX3, in the gas", "what_changes": "the ligand X", "about": "These values are gathered from the members' own records, and the series may have further members that aren't given here. A pair of members is compared in the methods that have both. The methods disagree on it if two put it in opposite orders, each by more than any stated margin, and it's otherwise too close to tell if one is within that margin. Signs are counted likewise. A percentage is null where the mean size is within the margin. Agreement between methods doesn't show that they're right.", "quantities": [{"quantity": "the reaction's enthalpy at 298 K, in kJ/mol", "methods_and_checks": ["Single points, in Gaussian bases, on PBE0-D3(BJ) structures, with shared vibrational and spin–orbit terms. CCSD(T) is in a triple-zeta basis, with MP2's correction to quadruple zeta. A member may never have been made. The check that follows covers only the members that are marked as within it. On 16 measured enthalpies of reductive elimination (of H2, CH4, SiH4 or a halogen, mostly from groups 13 and 14), ωB97M-V is off by a mean of 11 kJ/mol (3.7%), and passes the marks that were set beforehand."], "members": [{"member": "GaEt3 (X = Et)", "ωB97M-V": 110.2, "PBE0-D3(BJ)": 123.9, "r²SCAN-D4": 115.8, "ωB97M(2)": 112.5, "CCSD(T)": 109.8}, {"member": "Ga(nPr)3 (X = nPr, propyl)", "ωB97M-V": 104.2, "PBE0-D3(BJ)": 114.1, "r²SCAN-D4": 105.4, "ωB97M(2)": 106.0, "CCSD(T)": 104.5}, {"member": "Ga(iPr)3 (X = iPr, isopropyl)", "ωB97M-V": 93.3, "PBE0-D3(BJ)": 104.0, "r²SCAN-D4": 95.3, "ωB97M(2)": 96.0, "CCSD(T)": 95.3}, {"member": "Ga(iBu)3 (X = iBu, isobutyl)", "ωB97M-V": 98.0, "PBE0-D3(BJ)": 105.1, "r²SCAN-D4": 96.6, "ωB97M(2)": 100.1, "CCSD(T)": 99.5}, {"member": "Ga(tBu)3 (X = tBu, tert-butyl)", "ωB97M-V": 74.1, "PBE0-D3(BJ)": 81.4, "r²SCAN-D4": 72.0, "ωB97M(2)": 77.1, "CCSD(T)": 78.0}, {"member": "Ga(vinyl)3 (X = vinyl, vinyl)", "ωB97M-V": 167.7, "PBE0-D3(BJ)": 187.4, "r²SCAN-D4": 178.3, "ωB97M(2)": 165.4, "CCSD(T)": 165.9}, {"member": "Ga(NHMe)3 (X = NHMe, methylamido)", "ωB97M-V": 120.6, "PBE0-D3(BJ)": 132.7, "r²SCAN-D4": 125.0, "ωB97M(2)": 122.6, "CCSD(T)": 120.9}, {"member": "Ga(NMe2)3 (X = NMe2, dimethylamido)", "ωB97M-V": 110.4, "PBE0-D3(BJ)": 119.2, "r²SCAN-D4": 112.1, "ωB97M(2)": 111.8, "CCSD(T)": 110.8}, {"member": "Ga(NEtMe)3 (X = NEtMe, ethylmethylamido)", "ωB97M-V": 87.4, "PBE0-D3(BJ)": 93.5, "r²SCAN-D4": 85.3, "ωB97M(2)": 88.7, "CCSD(T)": 89.4}, {"member": "Ga(NEt2)3 (X = NEt2, diethylamido)", "ωB97M-V": 92.3, "PBE0-D3(BJ)": 97.5, "r²SCAN-D4": 89.9, "ωB97M(2)": 91.6, "CCSD(T)": 92.0}, {"member": "Ga(NiPr2)3 (X = NiPr2, diisopropylamido)", "ωB97M-V": 85.5, "PBE0-D3(BJ)": 86.1, "r²SCAN-D4": 75.5, "ωB97M(2)": 83.2}, {"member": "Ga(OMe)3 (X = OMe, methoxo)", "ωB97M-V": 116.8, "PBE0-D3(BJ)": 126.2, "r²SCAN-D4": 124.8, "ωB97M(2)": 120.1, "CCSD(T)": 121.5}, {"member": "Ga(OEt)3 (X = OEt, ethoxo)", "ωB97M-V": 99.1, "PBE0-D3(BJ)": 105.7, "r²SCAN-D4": 103.4, "ωB97M(2)": 102.8, "CCSD(T)": 106.3}], "agreement": {"margin": 4.0, "all methods": {"on_each_member's_sign": {"agree": 13, "disagree": 0}, "on_each_pair's_order": {"agree": 66, "disagree": 0, "too_close_to_tell": 12}}, "PBE0-D3(BJ) against ωB97M-V": {"on_each_member's_sign": {"agree": 13, "disagree": 0}, "on_each_pair's_order": {"agree": 69, "disagree": 0, "too_close_to_tell": 9}, "mean_difference": 9.02, "mean_absolute_difference_as_percent_of_the_mean_size": 8.6, "mean_absolute_difference_in_changes_between_members_as_percent_of_their_mean_size": 21.2}, "r²SCAN-D4 against ωB97M-V": {"on_each_member's_sign": {"agree": 13, "disagree": 0}, "on_each_pair's_order": {"agree": 70, "disagree": 0, "too_close_to_tell": 8}, "mean_difference": 1.52, "mean_absolute_difference_as_percent_of_the_mean_size": 4.1, "mean_absolute_difference_in_changes_between_members_as_percent_of_their_mean_size": 25.1}, "ωB97M(2) against ωB97M-V": {"on_each_member's_sign": {"agree": 13, "disagree": 0}, "on_each_pair's_order": {"agree": 71, "disagree": 0, "too_close_to_tell": 7}, "mean_difference": 1.41, "mean_absolute_difference_as_percent_of_the_mean_size": 2.1, "mean_absolute_difference_in_changes_between_members_as_percent_of_their_mean_size": 9.0}, "CCSD(T) against ωB97M-V": {"on_each_member's_sign": {"agree": 12, "disagree": 0}, "on_each_pair's_order": {"agree": 59, "disagree": 0, "too_close_to_tell": 7}, "mean_difference": 1.65, "mean_absolute_difference_as_percent_of_the_mean_size": 1.9, "mean_absolute_difference_in_changes_between_members_as_percent_of_their_mean_size": 11.6}}}, {"quantity": "the saddle point's enthalpy over the separate reactants at 298 K, in kJ/mol", "methods_and_checks": ["Single points, in Gaussian bases, on PBE0-D3(BJ) structures, with shared vibrational and spin–orbit terms. CCSD(T) is in a triple-zeta basis, with MP2's correction to quadruple zeta. A member may never have been made. The check that follows covers only the members that are marked as within it. A check on 9 measured activation energies (of β-hydride elimination from alkyls of B, Al and Ga, and of the decay of SiH4, Si2H6 and GeH4) missed its marks, as only 5 gave a saddle in PBE0. With ωB97M-V added for such saddles, 9 of the same cases give one, and ωB97M-V is off by a mean of 10 kJ/mol (6.3%), and most on Si2H6, whose saddle lies under its products. Its changes between like molecules are 83% off, and too few are clear for a verdict."], "members": [{"member": "GaEt3 (X = Et)", "note": "It's within the check.", "ωB97M-V": 141.6, "PBE0-D3(BJ)": 137.0, "r²SCAN-D4": 123.3, "ωB97M(2)": 142.3, "CCSD(T)": 139.4}, {"member": "Ga(nPr)3 (X = nPr, propyl)", "note": "It's within the check.", "ωB97M-V": 137.2, "PBE0-D3(BJ)": 130.7, "r²SCAN-D4": 116.7, "ωB97M(2)": 136.1, "CCSD(T)": 134.5}, {"member": "Ga(iPr)3 (X = iPr, isopropyl)", "note": "It's within the check.", "ωB97M-V": 136.2, "PBE0-D3(BJ)": 130.1, "r²SCAN-D4": 116.5, "ωB97M(2)": 136.6, "CCSD(T)": 134.4}, {"member": "Ga(iBu)3 (X = iBu, isobutyl)", "note": "It's within the check.", "ωB97M-V": 128.1, "PBE0-D3(BJ)": 122.3, "r²SCAN-D4": 109.3, "ωB97M(2)": 128.4, "CCSD(T)": 127.4}, {"member": "Ga(tBu)3 (X = tBu, tert-butyl)", "note": "It's within the check.", "ωB97M-V": 145.7, "PBE0-D3(BJ)": 138.4, "r²SCAN-D4": 125.5, "ωB97M(2)": 146.2, "CCSD(T)": 143.9}, {"member": "Ga(vinyl)3 (X = vinyl, vinyl)", "ωB97M-V": 222.2, "PBE0-D3(BJ)": 221.7, "r²SCAN-D4": 208.0, "ωB97M(2)": 223.5, "CCSD(T)": 222.5}, {"member": "Ga(NHMe)3 (X = NHMe, methylamido)", "ωB97M-V": 197.6, "PBE0-D3(BJ)": 193.0, "r²SCAN-D4": 178.8, "ωB97M(2)": 200.1, "CCSD(T)": 198.0}, {"member": "Ga(NMe2)3 (X = NMe2, dimethylamido)", "ωB97M-V": 189.6, "PBE0-D3(BJ)": 184.3, "r²SCAN-D4": 171.7, "ωB97M(2)": 192.1, "CCSD(T)": 190.1}, {"member": "Ga(NEtMe)3 (X = NEtMe, ethylmethylamido)", "ωB97M-V": 159.1, "PBE0-D3(BJ)": 156.3, "r²SCAN-D4": 142.6, "ωB97M(2)": 162.9, "CCSD(T)": 163.5}, {"member": "Ga(NEt2)3 (X = NEt2, diethylamido)", "ωB97M-V": 164.0, "PBE0-D3(BJ)": 160.0, "r²SCAN-D4": 147.7, "ωB97M(2)": 167.5, "CCSD(T)": 167.4}, {"member": "Ga(NiPr2)3 (X = NiPr2, diisopropylamido)", "ωB97M-V": 150.6, "PBE0-D3(BJ)": 147.9, "r²SCAN-D4": 135.5, "ωB97M(2)": 153.4}, {"member": "Ga(OMe)3 (X = OMe, methoxo)", "ωB97M-V": 168.0, "PBE0-D3(BJ)": 163.8, "r²SCAN-D4": 153.4, "ωB97M(2)": 173.2, "CCSD(T)": 173.6}, {"member": "Ga(OEt)3 (X = OEt, ethoxo)", "ωB97M-V": 148.9, "PBE0-D3(BJ)": 144.9, "r²SCAN-D4": 134.4, "ωB97M(2)": 154.2, "CCSD(T)": 155.2}], "agreement": {"margin": 4.0, "all methods": {"on_each_member's_sign": {"agree": 13, "disagree": 0}, "on_each_pair's_order": {"agree": 72, "disagree": 0, "too_close_to_tell": 6}}, "PBE0-D3(BJ) against ωB97M-V": {"on_each_member's_sign": {"agree": 13, "disagree": 0}, "on_each_pair's_order": {"agree": 72, "disagree": 0, "too_close_to_tell": 6}, "mean_difference": -4.49, "mean_absolute_difference_as_percent_of_the_mean_size": 2.8, "mean_absolute_difference_in_changes_between_members_as_percent_of_their_mean_size": 6.7}, "r²SCAN-D4 against ωB97M-V": {"on_each_member's_sign": {"agree": 13, "disagree": 0}, "on_each_pair's_order": {"agree": 73, "disagree": 0, "too_close_to_tell": 5}, "mean_difference": -17.3, "mean_absolute_difference_as_percent_of_the_mean_size": 10.8, "mean_absolute_difference_in_changes_between_members_as_percent_of_their_mean_size": 8.7}, "ωB97M(2) against ωB97M-V": {"on_each_member's_sign": {"agree": 13, "disagree": 0}, "on_each_pair's_order": {"agree": 73, "disagree": 0, "too_close_to_tell": 5}, "mean_difference": 2.13, "mean_absolute_difference_as_percent_of_the_mean_size": 1.4, "mean_absolute_difference_in_changes_between_members_as_percent_of_their_mean_size": 7.5}, "CCSD(T) against ωB97M-V": {"on_each_member's_sign": {"agree": 12, "disagree": 0}, "on_each_pair's_order": {"agree": 62, "disagree": 0, "too_close_to_tell": 4}, "mean_difference": 0.975, "mean_absolute_difference_as_percent_of_the_mean_size": 1.6, "mean_absolute_difference_in_changes_between_members_as_percent_of_their_mean_size": 11.3}}}]}